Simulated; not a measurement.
{"formula": "Ca3Mg2Cu2As4", "space_group": "P-3m1", "property": "lattice thermal conductivity", "of": {"temperature_K": 600}, "method": {"name": "the phonons' Boltzmann equation with three-phonon, four-phonon and isotope scattering, and wave-like tunnelling between branches, on forces from r²SCAN", "program": "The DFT code, phono3py 4.13 and FourPhonon 1.3, with our own scripts for the force constants", "known_error": "In our test of r²SCAN near 300 K on 44 crystals that are bonded in three dimensions, it lay typically 13% above single crystals' measured values and 50% above polycrystals', and one in ten was off by a factor of 2."}, "notes": ["The crystal is taken as perfectly ordered, and any mixing of its elements on one kind of site, as in a solid solution, would usually lower the conductivity, and greatly if their masses differ widely.", "The conductivity is a mean over directions, for the perfect lattice as it is at 0 K, whether or not that survives to this temperature.", "The force constants were fitted to the forces in 92 randomly displaced supercells, with Born charges found by perturbation theory with r²SCAN.", "The strongest bonds set the cubic forces' share, which says little of a loosely held atom.", "The carriers' medians are weighted by the heat that each mode carries, and that of the free path needn't be the product of the other two. These medians follow whichever modes still carry the heat, so more scattering can raise them.", "Branches are counted from the lowest at each wavevector.", "The phonons' mesh has 675 wavevectors, and a listed mode's share of the heat is that of all its equivalent wavevectors together. The modes nearest Γ also stand for the longer waves that the mesh misses, so their shares, and those of the lowest frequencies, depend on the mesh.", "Tunnelling between branches is in the conductivity, and is left out of the shares of the heat and of the medians.", "An element's sites are numbered in the order in which the structure lists them.", "Wavevectors q are in the reciprocal axes of the conventional cell."], "values": {"conductivity_W_per_m_K": 2.0, "conductivity_by_axis_W_per_m_K": {"a": 2.4, "b": 2.4, "c": 1.3}, "isotopically_pure_conductivity_W_per_m_K": 2.0, "conductivity_in_100_nm_grains_W_per_m_K": 1.7, "conductivity_by_axis_within_one_100_nm_grain_W_per_m_K": {"a": 2.0, "b": 2.0, "c": 0.98}, "frequency_below_which_heat_is_carried_in_100_nm_grains_cm-1": {"50%": 75, "90%": 140}, "percent_of_heat_by_the_lowest_three_branches_in_100_nm_grains": 48, "lattice_thermal_diffusivity_mm2_per_s": 1.0, "isochoric_heat_capacity_MJ_per_m3_K": 1.92, "heat_carriers": {"median_free_path_nm": 10, "median_speed_km_per_s": 2.7, "median_lifetime_ps": 3.3, "percent_of_heat_capacity_that_carries_half_the_heat": 1.3}, "frequency_below_which_heat_is_carried_cm-1": {"50%": 66, "90%": 130}, "percent_of_heat_by_frequency_cm-1": {"0 to 40": 30, "40 to 60": 15, "60 to 80": 15, "80 to 100": 19, "100 to 120": 8, "120 to 140": 5, "140 to 160": 3, "160 to 180": 1, "over 180": 4}, "percent_of_heat_by_branch": {"1": 16, "2": 18, "3": 21, "4": 6, "5": 7, "6": 4, "7 to 33": 27}, "modes_that_carry_the_most_heat": [{"branch": 3, "at": "q = (1/15, 0, 0)", "equivalent_wavevectors": 6, "frequency_cm-1": 34, "speed_km_per_s": 5.6, "lifetime_ps": 18, "percent_of_heat": 7.9}, {"branch": 2, "at": "q = (1/15, 0, 0)", "equivalent_wavevectors": 6, "frequency_cm-1": 20, "speed_km_per_s": 3.2, "lifetime_ps": 25, "percent_of_heat": 3.7}, {"branch": 3, "at": "q = (0, 0, 1/3)", "equivalent_wavevectors": 2, "frequency_cm-1": 34, "speed_km_per_s": 4.4, "lifetime_ps": 21, "percent_of_heat": 2.9}, {"branch": 1, "at": "q = (0, 1/15, 1/3)", "equivalent_wavevectors": 6, "frequency_cm-1": 29, "speed_km_per_s": 2.9, "lifetime_ps": 22, "percent_of_heat": 2.8}, {"branch": 1, "at": "q = (1/15, 0, 1/3)", "equivalent_wavevectors": 6, "frequency_cm-1": 29, "speed_km_per_s": 2.9, "lifetime_ps": 21, "percent_of_heat": 2.8}, {"branch": 5, "at": "q = (1/15, 1/15, 1/3)", "equivalent_wavevectors": 12, "frequency_cm-1": 66, "speed_km_per_s": 4.8, "lifetime_ps": 3.6, "percent_of_heat": 1.9}, {"branch": 2, "at": "q = (1/15, 0, 1/3)", "equivalent_wavevectors": 6, "frequency_cm-1": 30, "speed_km_per_s": 3.0, "lifetime_ps": 13, "percent_of_heat": 1.8}, {"branch": 3, "at": "q = (1/15, 1/15, 0)", "equivalent_wavevectors": 6, "frequency_cm-1": 58, "speed_km_per_s": 5.1, "lifetime_ps": 5.9, "percent_of_heat": 1.8}], "heat_capacity_weighted_anharmonic_linewidth_percent_of_frequency": 3.0, "cubic_forces_at_classical_thermal_displacements_percent_of_harmonic": 28, "four_phonon_percent_of_heat_carrying_phonons_scattering": 12, "tunnelling_percent_of_conductivity": 11}, "structure": {"cell": {"a": 4.235, "c": 15.069}, "sites": [["Ca", "1a", 0, 0, 0], ["Ca", "2c", 0, 0, 0.2604], ["Mg", "2d", "1/3", "2/3", 0.4369], ["Cu", "2d", "1/3", "2/3", 0.8689], ["As", "2d", "1/3", "2/3", 0.1302], ["As", "2d", "1/3", "2/3", 0.6195]], "relaxed_in": "r²SCAN", "starting_structure": "a calculated one, made by putting other elements into a structure from the Materials Project or the Crystallography Open Database and relaxing it with the learned potential PET-OMat"}, "ground_state": {"method": "r²SCAN", "program": "dft", "energy_above_hull_meV_per_atom": 10, "magnetic_order": "none"}, "notes_on_the_results": {"notes": ["The conductivity would be 14% higher without four-phonon scattering, and unchanged in the relaxation-time approximation.", "Our own correction for the longest sound waves, which phono3py's mesh samples poorly, gives 10% of the conductivity.", "The grains' walls are taken to scatter every phonon. The conductivity in grains includes 0.22 W/(m K) of tunnelling, which was calculated again with the walls' scattering added to the modes' widths. The values by axis within one grain include tunnelling.", "Tunnelling isn't calculated again for the mean values without four-phonon scattering and with one isotope of each element, but is held at 0.22 W/(m K).", "By the fitted force constants, the lowest optical mode at Γ is 62 cm⁻¹, moving the atoms mostly perpendicular to c, with 45% of its kinetic energy on As (38% on As1), 38% on Cu and 15% on Ca (15% on Ca2); and the lowest mode of the waves that double the cell, at A, is 34 cm⁻¹, moving the atoms mostly perpendicular to c, with 43% of its kinetic energy on As (40% on As1), 36% on Cu and 21% on Ca (12% on Ca1). Under 40 cm⁻¹ the fit can be off by tens of cm⁻¹, and can hide a weak instability. A mode can be low because its atoms are heavy, so these shares needn't show which atom is held most loosely.", "A separate calculation of its harmonic spectrum, by frozen waves, found no imaginary mode at its own wavevectors.", "The remaining notes are on the crystal's structure and ground state.", "At its size, the gap in r²SCAN is typically 20 to 40% too narrow, by our tests, and can be under half the real one."]}, "run_times": {"this_property": ["Drawing of randomly displaced supercells: 1 s on 4 vCPUs (AMD EPYC).", "r²SCAN single point, 68 runs: from 7 s (44 atoms, 8 k-points) to 44 s (55 atoms, 24 k-points) on 16 vCPUs (AMD EPYC), summing to 17 min.", "r²SCAN single point, 28 runs: from 22 s (33 atoms, 8 k-points) to 35 s (44 atoms, 6 k-points) on 4 vCPUs (AMD EPYC), summing to 13 min.", "r²SCAN DFPT permittivity and Born charges with their ground state (11 atoms, 144 k-points, 432-point k-mesh for the density and further k-points of its own for the field's response): 96 s on 16 vCPUs (AMD EPYC).", "phono3py and FourPhonon, phonon Boltzmann transport with three-phonon scattering and randomly sampled four-phonon processes, after a fit of force constants to given forces (11 atoms, 675 three-phonon q-points): 2.3 min on 16 vCPUs (AMD EPYC).", "Together these used 6.5 vCPU-hours."]}}